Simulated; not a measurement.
{"formula": "ZnRhSnS4", "space_group": "Imma", "property": "relaxed structure and formation energy", "method": {"name": "r²SCAN", "program": "dft", "known_error": "On compounds other than oxides and halides in our tests, it missed measured formation enthalpies by 0.06 eV per atom and volumes by 1.6% on average. Its competing phases and elements may have used any of our builds. Put on one zero, their energies agreed within 0.13 meV per atom in nine of ten, but about one magnetic run in fifty ended in another state."}, "notes": ["A learned potential took the relaxation's first steps, and DFT finished it. No distortion of lower symmetry was looked for, except any that an order of spins or orbitals brings, so the crystal may be unstable against one.", "The values with spin–orbit coupling rest on a further run, with no atom moved and the spins started along c. All the others leave it out.", "The hull is built from a list of measured and predicted phases of these elements, in the same method. Most of those were relaxed by a learned potential and then loosely by DFT, which in a few left the potential's cell as it was.", "In our tests the cohesive energies of 22 transition metals missed by 0.4 eV per atom on average, and a compound carries its elements' errors in proportion.", "The states at the Fermi level are averaged over about 0.1 eV.", "A label such as S1 counts that element's sites, in the structure's order.", "The formation energy is relative to hcp Zn, fcc Rh, grey Sn and orthorhombic S₈.", "Our list of phases has no other structure of this formula, so none was compared.", "The magnetic orders were compared without spin–orbit coupling, which is strong on Rh, and can change which is lowest."], "caution": "Some of these results are doubtful; see the notes after them.", "values": {"formation_energy_eV_per_atom": -0.596, "energy_above_hull_meV_per_atom": 89, "cohesive_energy_eV_per_atom": 3.74, "band_gap_eV": 0.0, "states_at_fermi_level_per_eV_per_atom": 0.28, "unenhanced_sommerfeld_coefficient_mJ_per_K2_per_mol_of_atoms": 0.66, "density_g_per_cm3": 5.03, "volume_Å3_per_atom": 19.58, "magnetic_order": "antiferromagnetic", "kind_of_order_is_decided_in_this_method": true, "net_moment_μB_per_formula_unit": 0.0, "formation_energy_with_spin_orbit_eV_per_atom": -0.594, "band_gap_with_spin_orbit_eV": 0.0, "states_at_fermi_level_with_spin_orbit_per_eV_per_atom": 0.28, "dimensions_of_bonding": 3, "is_polar": false, "nearest_neighbours_Å": {"Zn–S": 2.36, "Rh–S": 2.38, "Sn–S": 2.55}, "neighbours": {"Zn": "4 S (2 at 2.36 and 2 at 2.39 Å) [ZnS₄ tetrahedron, angles 103 to 123°]", "Rh": "6 S (2 at 2.38 and 4 at 2.45 Å) [RhS₆ octahedron, angles 83 to 97°]", "Sn": "6 S (2 at 2.55 and 4 at 2.60 Å) [SnS₆ octahedron, angles 83 to 97°]", "S1": "1 Zn at 2.36 Å, 2 Rh at 2.45 Å and 1 Sn at 2.55 Å", "S2": "1 Rh at 2.38 Å, 1 Zn at 2.39 Å and 2 Sn at 2.60 Å"}, "shortest_distances_of_other_pairs_Å": {"Rh–Sn": 3.62, "Rh–Rh": 3.69, "Sn–Sn": 3.7}, "lowest_mixture_of_other_formulas": [{"formula": "SnS2", "space_group": "P-3m1", "share_of_atoms": 0.321, "formation_energy_eV_per_atom": -0.492, "structure_is_from": "the Materials Project"}, {"formula": "Rh2S3", "space_group": "Pbcn", "share_of_atoms": 0.298, "formation_energy_eV_per_atom": -0.626, "structure_is_from": "the Materials Project"}, {"formula": "ZnS", "space_group": "F-43m", "share_of_atoms": 0.286, "formation_energy_eV_per_atom": -0.982, "structure_is_from": "the Materials Project"}, {"formula": "Rh2Sn3S3", "space_group": "R-3", "share_of_atoms": 0.095, "formation_energy_eV_per_atom": -0.637, "structure_is_from": "Alexandria"}], "energy_above_that_mixture_meV_per_atom": 89}, "structure": {"cell": {"a": 7.377, "b": 7.392, "c": 10.052}, "sites": [["Zn", "4e", 0, 0.25, 0.6349], ["Rh", "4c", 0.25, 0.25, 0.25], ["Sn", "4a", 0, 0, 0], ["S", "8h", 0, 0.0309, 0.2524], ["S", "8i", 0.2463, 0.25, 0.0136]], "relaxed_in": "r²SCAN", "before_relaxation": {"source": "a calculated one from the Alexandria database", "space_group": "Imma", "cell": {"a": 7.367, "b": 7.407, "c": 10.305}, "sites": [["Zn", "4e", 0, 0.25, 0.635], ["Rh", "4c", 0.25, 0.25, 0.25], ["Sn", "4a", 0, 0, 0], ["S", "8h", 0, 0.0329, 0.2493], ["S", "8i", 0.2496, 0.25, 0.0162]]}}, "notes_on_the_results": {"notes": ["Through its 4 S, Zn shares corners with 6 Rh and 6 Sn. Through its 6 S, Rh shares edges with 2 Rh and 4 Sn, and corners with 6 Zn. Through its 6 S, Sn shares edges with 4 Rh and 2 Sn, and corners with 6 Zn.", "Only some starts reach its moments, and DFT often gives such a metal moments that the real one lacks, so this one's may not be real.", "It has no gap, as the valence and conduction bands overlap, by at least 0.41 eV.", "With spin–orbit coupling it has no gap, as the valence and conduction bands overlap by at least 0.40 eV. Without it there is none, as they overlap by at least 0.41 eV. The two overlaps come from different k-points, so a change in them needn't all be the coupling's."]}, "run_times": {"relaxation_and_ground_state": ["The learned potential PET-MAD, first guess at the structure, which DFT may not use (14 atoms): 12 s on 4 vCPUs (AMD EPYC).", "r²SCAN single point, 2 runs (14 atoms): 13 s (5×5×5 k-mesh, light settings) and 14 s (48 k-points, spin-polarised) on 4 vCPUs (AMD EPYC).", "r²SCAN single point, 14 runs: from 7 s (14 atoms, 5×5×5 k-mesh, spin-polarised, light settings) to 38 s (28 atoms, 192 k-points, spin-polarised) on 16 vCPUs (AMD EPYC), summing to 4.0 min.", "r²SCAN relaxation, 3 runs (spin-polarised): from 14 s (14 atoms, 5×5×5 k-mesh, 6 steps) to 55 s (28 atoms, 75 k-points, 8 steps) on 16 vCPUs (AMD EPYC), summing to 88 s.", "r²SCAN single point with band energies, 3 runs (28 atoms, 192 k-points, spin-polarised): from 54 s (bands at 45 k-points) to 98 s (bands at 149 k-points) on 16 vCPUs (AMD EPYC), summing to 3.8 min.", "r²SCAN single point with density of states (28 atoms, 32 k-points, 256-point k-mesh for the density of states, spin-polarised): 42 s on 16 vCPUs (AMD EPYC).", "r²SCAN+SOC single point with density of states (28 atoms, 32 k-points, 256-point k-mesh for the density of states): 2.3 min on 16 vCPUs (AMD EPYC).", "r²SCAN+SOC single point with band energies (28 atoms, 32 k-points, bands at 14 k-points): 74 s on 16 vCPUs (AMD EPYC).", "Together these used 3.6 vCPU-hours."]}}